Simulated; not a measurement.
{"formula": "AlNbO4", "space_group": "C2/m", "property": "point defect", "of": {"defect": "Cl on O's site", "site": ["O", "4i", 0.1409, 0, 0.0265]}, "method": {"name": "r²SCAN supercell at one k-point, searched from several starting structures in PBEsol, relaxed in VASP, given its energies by single points in our DFT code, corrected for its size, and set against HSE06's band edges", "program": "VASP 6.6.1 for the supercells' structures, with our DFT code for their energies, our DFT code for the band edges and the permittivity, and pydefect 0.10.1 for the correction", "known_error": "Twenty donors' levels were 0.15 eV from measured ones on average, but the seven deeper than 0.1 eV were 0.4 off and the worst 1.4; formation energies were 0.5 eV off for Schottky and Frenkel pairs, nearly all in halides, and a like calculation of neutral oxygen vacancies was 0.8 eV off. All those tests but the oxygen vacancies' had VASP's energies for the supercells, and not our DFT code's. The cells weren't relaxed again in our DFT code, which would usually change the energies only slightly. A capture's relaxation and emission peak are more sensitive to that."}, "notes": ["Only the nearest neighbours are listed, so longer bonds may be left out. In such a compound of Nb, HSE06's gap may be too wide as well as too narrow, and the levels' depths err with it. The edges' error also passes into the formation energies of charged states, and of those with a shallow or localised carrier.", "The remaining notes are on the crystal's structure and ground state.", "In a wide-gap oxide of Ti, V, Nb, Ta, Mo or W, the gap in r²SCAN is typically 0 to 15% below the measured edge of absorption, by our tests."], "caution": "Some of these results are doubtful; see the notes after them.", "structure": {"cell": {"a": 12.135, "b": 3.766, "c": 6.482, "beta": 107.77}, "sites": [["Al", "4i", 0.2021, 0, 0.3235], ["Nb", "4i", 0.1047, 0, 0.7369], ["O", "4i", 0.0572, 0, 0.3624], ["O", "4i", 0.1409, 0, 0.0265], ["O", "4i", 0.2631, 0, 0.6418], ["O", "4i", 0.3575, 0, 0.2964]], "relaxed_in": "r²SCAN", "starting_structure": "a calculated one from the Materials Project"}, "values": {"host_band_gap_eV": 5.12, "stable_charges": [1, 0], "transition_levels": [{"charges": "+1/0", "above_valence_band_eV": 4.19, "below_conduction_band_eV": 0.92}], "formation_energy_with_fermi_level_at_valence_band_top_eV": {"+1": -2.01, "0": 2.18, "-1": 7.9}, "formation_energy_with_fermi_level_in_mid_gap_eV": 0.54, "growth_for_these_energies": {"favours_the_defect": "most", "chemical_potentials_from_elements_at_0_K_eV": {"Cl": -1.73, "O": -3.62}, "in_equilibrium_with": ["solid Al₂O₃ from the Materials Project", "solid NbOCl₂ from the Materials Project", "solid Nb₃O₂Cl₅ from the Materials Project"]}, "unpaired_electrons": {"+1": 0, "0": 1}, "capture_of_a_carrier": {"charge_before": 0, "captures": "hole", "zero_phonon_line_eV": 4.19, "relaxation_energy_eV": 0.59, "mean_phonon_energy_meV": 99, "huang_rhys_factor": null, "classical_barrier_to_nonradiative_capture_eV": 5.55, "emission_peak_if_radiative_eV": 3.61, "emission_width_at_300_K_eV": 0.58}}, "ground_state": {"method": "r²SCAN", "program": "our DFT code", "energy_above_hull_meV_per_atom": 0, "magnetic_order": "none"}, "notes_on_the_results": {"notes": ["Charges from +1 to −1 were calculated, in a supercell of 96 atoms whose images lie 9.9 Å apart. There, at one mean-value k-point, away from Γ, VASP relaxed eleven defect structures with PBEsol, and then, with r²SCAN, the best at each charge that the defect held. A relaxation stops, often at its first step in the second functional, once it is predicted to gain under 4 meV more in the first or 8 meV in the second, and that gain is counted. One that runs out of steps may have up to 50 meV left. The size correction (after Kumagai and Oba) uses a static permittivity of 9.6 to 15.5 by axis. Of three sites it is on the one that is lowest at a charge of +1, by 0.22 and 1.43 eV in PBEsol. Its other charges were started only there, and on another site its levels may differ. Of the four sites that O has, only three were calculated.", "Aligned by the mean electrostatic potential, HSE06's valence-band top lies 0.76 eV below r²SCAN's, and its conduction-band bottom 0.36 eV above r²SCAN's, whose gap is 4.00 eV with the supercell's settings. Unless it is said below, a deep level stays put while those edges move, so its depth changes by that edge's shift.", "The formation energies and levels are from single points in our DFT code with r²SCAN, at the same k-point, on the structures that VASP relaxed: the perfect cell's and the defect's at charges of +1, 0 and −1. The elements' energies are our DFT code's too, as the chemical potentials are. The structures, the spins, the orbitals that decide which states count and the relaxation that follows a capture are VASP's. So are r²SCAN's own gap and band edges above, and the energy by which the perfect crystal traps a carrier, which therefore compares only roughly with the energies here.", "At a charge of +1, it has 1 Al at 2.21 Å, 1 Nb at 2.28 Å and 1 O at 2.51 Å, where O had 1 Nb at 1.79 Å, 1 Al at 1.84 Å and 1 O at 2.67 Å, and lies 0.5 Å off the site. At a charge of 0, with one unpaired electron and 63% of the atoms' spin on one Nb, it has 1 Al at 2.23 Å, 1 Nb at 2.33 Å and 2 O at 2.58 to 2.69 Å, where O had 1 Nb at 1.79 Å, 1 Al at 1.84 Å and 2 O at 2.67 to 2.83 Å, and lies 0.8 Å off the site.", "At a charge of −1 it or the atoms near it can rearrange, but the best such structure that was found misses being stable by 0.61 eV where it comes nearest: it has 1 Al at 2.23 Å, 1 Nb at 2.33 Å and 2 O at 2.59 to 2.70 Å, where O had 1 Nb at 1.79 Å, 1 Al at 1.84 Å and 2 O at 2.67 to 2.83 Å, and lies 0.8 Å off the site.", "At a charge of 0 the defect can capture a hole from the valence-band top, which frees 4.19 eV. The atoms then move, by 3.5 amu^½ Å in mass-weighted distance, and give 0.59 eV to phonons, so the emission peaks at 3.61 eV. Of that relaxation, 0.28 eV is the correction for the cell's size, mostly for the ions' polarisation beyond it. The motion and its forces are only those within the cell. By the forces that set off that motion, the phonons' mean energy is 99 meV, and so the Huang–Rhys factor is 5.9. That makes the band 0.57 eV wide at half its height in the cold, and 0.58 eV at 300 K. The two states' parabolas cross 5.6 eV up, which is the classical barrier to capture without light. Any error in HSE06's gap passes into these energies. Stiff modes rule the phonons' mean energy, and far softer ones the atoms' motion, so that Huang–Rhys factor can't be trusted. The hole is taken from its band's edge, though by this method it first traps itself in this crystal, by 0.56 eV, which would lower the zero-phonon line by as much. In our tests in GaN, this method's emission peaks were 0.15 to 0.9 eV too low.", "Cl₂ and O₂ are taken as no richer than at 1000 K and 1 bar, and all else is at 0 K. With the Fermi level less than 2.01 eV above the valence-band top its energy is below zero, so it would form until it had pushed the Fermi level back."]}, "run_times": {"this_property": ["Our DFT code, r²SCAN single point, 5 runs: from 6 s (12 atoms, 72 k-points) to 88 s (96 atoms, 1 k-point, spin-polarised) on 4 vCPUs, summing to 3.7 min.", "Our DFT code, HSE06 single point with band energies (12 atoms, 36 k-points, bands at 6 k-points): 28 s on 16 vCPUs (AMD EPYC).", "Our DFT code, r²SCAN single point with band energies (12 atoms, 128 k-points, bands at 4 k-points): 8 s on 4 vCPUs (AMD EPYC).", "Our DFT code, r²SCAN DFPT Γ-point phonons, permittivity and Born charges with their ground state (12 atoms, 72 k-points, further k-points of its own for the field's response): 14 s on 16 vCPUs (AMD EPYC).", "pydefect, finite-size charge corrections, 12 runs: 2 to 3 s each on 4 vCPUs (Intel Xeon), summing to 26 s.", "Its runs, timed or not, include those on the perfect crystal, and any on an element, but not those behind its hull of competing phases."]}}